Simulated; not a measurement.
{"formula": "Li3InRh2O6", "space_group": "C2/m", "property": "electric field gradients and quadrupole couplings", "method": {"name": "r²SCAN", "program": "dft", "known_error": "In our tests on 74 crystals, 83 quadrupole couplings of various elements lay typically 10% from the measured ones, and within 25% four times in five, though small ones can be far off."}, "notes": ["The gradients are for atoms at rest. Vzz is the tensor's principal value of largest size. A coupling is the size of eQVzz/h, for the isotope's tabulated quadrupole moment Q (Stone, IAEA, INDC(NDS)-0833, 2021). A site's number counts its element's sites in the structure's order.", "Spin–orbit coupling is left out, which can move the gradients at and beside In. In our tests it moved some heavy elements' by next to nothing, and Bi's in Bi₂Se₃ by over half.", "The remaining notes are on the crystal's structure and ground state.", "The gap of an oxide of Zn, Cd, In or tetravalent Sn in r²SCAN is often half the real one."], "values": {"sites": {"Li1": {"Vzz_1e21_V_per_m2": -0.192, "asymmetry": 0.62, "isotope": "7Li", "quadrupole_coupling_size_MHz": 0.185, "highest_NQR_line_MHz": 0.098}, "Li2": {"Vzz_1e21_V_per_m2": -0.07, "asymmetry": 0.77, "isotope": "7Li", "quadrupole_coupling_size_MHz": 0.068, "highest_NQR_line_MHz": 0.037}, "In": {"Vzz_1e21_V_per_m2": 5.02, "asymmetry": 0.02, "Vzz_axis": "at 57° to its shortest bond (to O)", "isotope": "115In", "quadrupole_coupling_size_MHz": 93.7, "highest_NQR_line_MHz": 15.6}, "Rh": {"Vzz_1e21_V_per_m2": 0.33, "asymmetry": 0.49}, "O1": {"Vzz_1e21_V_per_m2": -5.08, "asymmetry": 0.76, "isotope": "17O", "quadrupole_coupling_size_MHz": 3.14, "highest_NQR_line_MHz": 0.864}, "O2": {"Vzz_1e21_V_per_m2": -4.83, "asymmetry": 0.69, "isotope": "17O", "quadrupole_coupling_size_MHz": 2.99, "highest_NQR_line_MHz": 0.832}}}, "structure": {"cell": {"a": 5.305, "b": 9.291, "c": 5.096, "beta": 108.84}, "sites": [["Li", "2a", 0, 0, 0], ["Li", "4g", 0, 0.3115, 0], ["In", "2d", 0, 0.5, 0.5], ["Rh", "4h", 0, 0.1662, 0.5], ["O", "4i", 0.2226, 0, 0.7327], ["O", "8j", 0.2453, 0.3267, 0.7341]], "relaxed_in": "r²SCAN", "starting_structure": "a calculated one from the Alexandria database"}, "ground_state": {"method": "r²SCAN", "program": "dft", "energy_above_hull_meV_per_atom": 5, "magnetic_order": "none"}, "notes_on_the_results": {"notes": ["By Löwdin's projections, In's p orbital along the axis of Vzz holds 0.40 electrons, and the two across it 0.43 each on average. These counts move charge from anions to cations, so they compare only between sites with like neighbours, and to about 0.03 electron. In our tests an imbalance of under 0.2 electron followed the gradient poorly."]}, "run_times": {"this_property": ["r²SCAN single point with electric field gradients (12 atoms, 336 k-points): 21 s on 4 vCPUs (AMD EPYC).", "r²SCAN single point (12 atoms, 336 k-points): 12 s on 4 vCPUs (AMD EPYC).", "Together these used 2.2 vCPU-minutes."]}}